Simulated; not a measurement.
{"formula": "Sc4CON2", "space_group": "I4/mmm", "property": "relaxed structure and formation energy", "method": {"name": "r²SCAN", "program": "dft", "known_error": "On compounds other than oxides and halides in our tests, it missed measured formation enthalpies by 0.06 eV per atom and volumes by 1.6% on average. Its competing phases and elements may have used any of our builds. Put on one zero, their energies agreed within 0.13 meV per atom in nine of ten, but about one magnetic run in fifty ended in another state."}, "notes": ["A learned potential took the relaxation's first steps, and DFT finished it. No distortion of lower symmetry was looked for, except any that an order of spins or orbitals brings, so the crystal may be unstable against one.", "The hull is built from a list of measured and predicted phases of these elements, in the same method. Most of those were relaxed by a learned potential and then loosely by DFT, which in a few left the potential's cell as it was.", "In our tests the cohesive energies of 22 transition metals missed by 0.4 eV per atom on average, and a compound carries its elements' errors in proportion.", "A label such as Sc1 counts that element's sites, in the structure's order.", "The formation energy is relative to hcp Sc (ferromagnetic in r²SCAN, unlike the real metal; the moments lower that metal by about 40 meV per Sc atom), graphite, O₂ molecules and N₂ molecules.", "Our list of phases has no other structure of this formula, so none was compared."], "caution": "Some of these results are doubtful; see the notes after them.", "structure": {"cell": {"a": 4.522, "c": 9.09}, "sites": [["Sc", "4c", 0, 0.5, 0], ["Sc", "4e", 0, 0, 0.2452], ["C", "2a", 0, 0, 0], ["O", "2b", 0, 0, 0.5], ["N", "4d", 0, 0.5, 0.25]], "relaxed_in": "r²SCAN", "before_relaxation": {"source": "a calculated one from the Alexandria database", "space_group": "I4/mmm", "cell": {"a": 4.541, "c": 9.132}, "sites": [["Sc", "4c", 0, 0.5, 0], ["Sc", "4e", 0, 0, 0.2455], ["C", "2a", 0, 0, 0], ["O", "2b", 0, 0, 0.5], ["N", "4d", 0, 0.5, 0.25]]}}, "values": {"formation_energy_eV_per_atom": -2.158, "energy_above_hull_meV_per_atom": 5, "cohesive_energy_eV_per_atom": 6.68, "band_gap_eV": 0.0, "states_at_fermi_level_per_eV_per_atom": 0.014, "unenhanced_sommerfeld_coefficient_mJ_per_K2_per_mol_of_atoms": 0.03, "density_g_per_cm3": 4.21, "volume_Å3_per_atom": 11.62, "magnetic_order": "none", "dimensions_of_bonding": 3, "is_polar": false, "nearest_neighbours_Å": {"Sc–C": 2.23, "Sc–N": 2.26, "Sc–O": 2.26}, "neighbours": {"Sc1": "2 C at 2.26 Å, 2 O at 2.26 Å and 2 N at 2.27 Å [ScC₂O₂N₂ octahedron]", "Sc2": "1 C at 2.23 Å, 4 N at 2.26 Å and 1 O at 2.32 Å [ScCN₄O octahedron]", "C": "6 Sc (2 at 2.23 and 4 at 2.26 Å)", "O": "6 Sc (4 at 2.26 and 2 at 2.32 Å)", "N": "6 Sc (4 at 2.26 and 2 at 2.27 Å)"}, "shortest_distances_of_other_pairs_Å": {"Sc–Sc": 3.18}, "lowest_mixture_of_other_formulas": [{"formula": "ScN", "space_group": "Fm-3m", "share_of_atoms": 0.5, "formation_energy_eV_per_atom": -2.18, "structure_is_from": "the Materials Project"}, {"formula": "Sc2CO", "space_group": "I4_1/amd", "share_of_atoms": 0.5, "formation_energy_eV_per_atom": -2.146, "structure_is_from": "our own calculations"}], "energy_above_that_mixture_meV_per_atom": 5}, "notes_on_the_results": {"notes": ["The states at the Fermi level are averaged over about 0.1 eV. The mesh of k-points doesn't resolve so few, so they and the Sommerfeld coefficient are only rough.", "Through its 2 C, 2 O and 2 N, Sc1 shares edges with 12 Sc, and corners with 6 Sc (Sc–O/C/N–Sc 180°). Through its 1 C, 1 O and 4 N, Sc2 shares edges with 12 Sc, and corners with 6 Sc (Sc–C/N/O–Sc 178 to 180°).", "The relaxed crystal is itself among the listed phases, one from Alexandria.", "No lower state came from starting with parallel spins.", "It has no gap, as the valence and conduction bands overlap, by at least 0.12 eV.", "Its bands, in r²SCAN, touch or overlap only slightly, and that functional can close a real gap."]}, "run_times": {"relaxation_and_ground_state": ["The learned potential PET-MAD, first guess at the structure, which DFT may not use (8 atoms): 19 s on 4 vCPUs (Intel Xeon).", "r²SCAN single point, 5 runs (8 atoms): from 7 s (400 k-points, light settings) to 12 s (972 k-points) on 4 vCPUs (AMD EPYC), summing to 47 s.", "r²SCAN relaxation (8 atoms, 400 k-points, 5 steps): 15 s on 4 vCPUs (AMD EPYC).", "r²SCAN single point with band energies, 3 runs (8 atoms, 432 k-points): from 8 s (bands at 6 k-points) to 16 s (bands at 210 k-points) on 4 vCPUs (AMD EPYC), summing to 36 s.", "r²SCAN single point with band energies (8 atoms, 432 k-points, bands at 658 k-points): 9 s on 16 vCPUs (AMD EPYC).", "Together these used 10 vCPU-minutes."]}}